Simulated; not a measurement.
{"material": "amorphous Ge₂₆S₇₄", "nominal_atomic_percent": {"Ge": 26.0, "S": 74.0}, "how_its_cells_were_made": "A learned potential (a NEP) cooled 6 melts of about 100 atoms (starting temperature 1200 K) at 0.7 K/ps, under 0.3 GPa, and another, PET-MAD, annealed them. VASP, in r²SCAN+rVV10 without spin, then relaxed each glass's atoms and volume at 0 K. The melts were cooled under a load, which was chosen to bring six trial glasses near their measured densities. So fast a quench leaves more disorder than a real glass has, and the composition may really crystallise or unmix.", "cell": "Number 1 of 6. One cell's values scatter about the glass's.", "atoms_in_the_cell": {"Ge": 26, "S": 74}, "structure": {"method": "A learned potential's quench, last relaxed in r²SCAN+rVV10 by our DFT code.", "cubic_cell_side_angstrom": 14.23, "positions_angstrom": {"Ge": [[6.99, 7.36, 1.84], [13.49, 7.39, 0.85], [13.72, 3.16, 6.72], [12.0, 4.4, 13.81], [10.72, 2.0, 8.12], [4.93, 11.98, 10.84], [2.54, 13.57, 1.66], [6.44, 12.97, 13.19], [9.15, 10.17, 9.5], [14.02, 14.13, 10.66], [2.88, 2.82, 5.79], [13.15, 14.05, 7.2], [1.25, 7.62, 12.92], [9.87, 7.94, 7.01], [3.05, 8.98, 10.42], [0.93, 7.89, 7.77], [5.98, 0.17, 1.94], [13.29, 2.08, 12.55], [5.05, 1.23, 7.93], [7.01, 9.69, 6.75], [3.49, 2.59, 2.47], [12.78, 6.31, 7.04], [6.02, 5.9, 13.24], [13.92, 12.0, 2.58], [7.84, 2.13, 7.9], [8.51, 8.59, 3.98]], "S": [[11.11, 14.03, 8.03], [2.33, 9.49, 12.47], [0.29, 9.87, 2.98], [3.52, 13.03, 9.45], [7.84, 13.5, 2.84], [1.03, 1.14, 12.08], [1.32, 13.22, 3.51], [6.37, 3.25, 11.6], [5.93, 3.3, 7.99], [13.47, 4.28, 12.15], [1.59, 12.31, 0.06], [11.97, 12.59, 3.52], [10.78, 9.68, 8.06], [1.47, 7.07, 0.85], [11.95, 11.5, 5.27], [7.48, 11.13, 8.39], [5.05, 9.88, 10.06], [13.12, 4.83, 5.39], [12.26, 5.63, 1.43], [7.95, 10.54, 4.92], [5.14, 8.29, 0.99], [12.84, 8.8, 2.48], [7.3, 5.44, 0.77], [8.8, 8.7, 1.79], [3.88, 4.79, 2.17], [12.51, 3.23, 8.62], [11.39, 10.85, 11.73], [9.98, 4.74, 12.84], [4.35, 3.5, 11.7], [4.54, 12.71, 2.15], [12.25, 2.26, 0.28], [9.91, 11.87, 10.76], [13.33, 1.32, 5.55], [9.16, 2.23, 9.71], [14.1, 6.22, 8.83], [13.02, 10.82, 10.46], [3.71, 0.79, 6.22], [9.41, 2.6, 6.39], [3.28, 5.47, 4.02], [5.53, 1.95, 3.16], [0.19, 12.03, 11.33], [6.85, 7.08, 4.03], [4.43, 4.44, 5.39], [3.49, 6.79, 10.49], [2.7, 1.41, 0.78], [13.81, 12.62, 0.45], [6.85, 13.09, 10.99], [10.5, 5.7, 11.08], [3.96, 0.77, 9.85], [10.44, 7.96, 4.85], [12.04, 0.76, 11.23], [4.81, 9.68, 6.4], [6.94, 5.23, 11.3], [10.69, 6.05, 7.79], [8.55, 8.48, 10.88], [1.58, 3.55, 7.44], [1.5, 9.69, 8.93], [0.57, 0.27, 8.61], [6.38, 0.77, 14.06], [5.71, 8.13, 13.24], [8.9, 13.04, 1.13], [6.93, 0.11, 7.6], [1.8, 2.42, 3.91], [7.82, 11.62, 0.12], [13.52, 8.28, 6.27], [13.27, 7.91, 12.92], [1.75, 6.1, 11.34], [10.44, 7.72, 11.43], [4.31, 7.98, 7.55], [2.74, 7.13, 6.63], [13.61, 12.02, 6.37], [4.2, 4.54, 13.49], [7.68, 7.64, 7.29], [4.45, 11.96, 13.02]]}}, "density": {"method": "The volume that VASP's r²SCAN+rVV10 gave after the learned potential's quench.", "known_error": "It was about 4% under the measured density in 32 chalcogenide glasses and films.", "g_per_cm3": 2.46}, "thermal_conductivity": {"method": "Calculated by the harmonic theory of Allen and Feldman, in r²SCAN+rVV10 without spin, by our plane-wave PAW DFT code. That relaxed the cell's atoms again at its volume, to 0.003 eV/Å, and found its force constants by perturbation theory, at 300 eV and Γ. They were interpolated to 4×4×4 wavevectors, with the long-ranged forces of the Born charges. A mode's diffusivity sums its couplings to the others by the heat flux, and we gave that sum's delta function a Gaussian's standard deviation of 0.64 meV, which is four spacings of the lower half of the modes. The modes have Bose–Einstein statistics, and the structure is frozen at every temperature. Anharmonicity, the long free paths of sound waves, any electrons' heat and a film's interfaces are left out.", "known_error": "It usually reads low, and it failed its check on changes. For about 35 chalcogenide glasses and films at room temperature, it gave a median of about 0.75 of the measured value, and 0.6 to 1.15 for eight in ten. Most bulk selenides read about 0.7, as did Ge₂Sb₂Te₅, the best-measured film, while one laboratory's films and two Te-rich glasses mostly read high. It followed the changes among bulk Ge–Ga–Se glasses, but among like tellurides it did worse than assuming none. Other temperatures are unchecked, and many such glasses soften or crystallise below 600 K.", "at_300_k_w_per_m_k": 0.175, "along_x_y_and_z_at_300_k_w_per_m_k": [0.188, 0.167, 0.17], "by_temperature_w_per_m_k": {"100 K": 0.14, "150 K": 0.157, "200 K": 0.166, "250 K": 0.172, "300 K": 0.175, "400 K": 0.179, "500 K": 0.181, "600 K": 0.182}}, "dielectric_response": {"method": "Perturbation theory in r²SCAN+rVV10 by our DFT code, on one shifted k-point, with the ions' part from the harmonic modes at Γ. One soft mode can dominate that part in a cell.", "known_error": "These weren't checked against measurements, and defect levels in a quenched cell's gap can inflate them. In 99 chalcogenide cells the electronic constant was a median 6% above that of a method in VASP, and the static one 9%.", "electronic_dielectric_constant": 4.19, "static_dielectric_constant": 5.36, "mean_born_charges_e": {"Ge": 2.39, "S": -0.84}}, "run_times": ["r²SCAN+rVV10 relaxation, perturbation theory with a field and Allen–Feldman sums in our DFT code (100 atoms): 559 s on 16 vCPUs (AMD EPYC)."]}